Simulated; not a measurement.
{"material": "amorphous Ga₀.₈Ba₀.₂O₁.₄ on 4H-SiC", "family": "amorphous insulators on GaN and silicon carbide", "design": {"channel": "4H-SiC", "host": "Ga", "guest": "Ba", "share": 0.2, "nitrogen": 0}, "what": "one periodic stack of amorphous Ga₀.₈Ba₀.₂O₁.₄ and 4H-SiC(0001), with two interfaces", "formula": "Ba9Ga36C120H24O75Si120", "method": "Quenched from the melt with the learned potential PET-MAD, and partly relaxed in r²SCAN with the channel's inner planes held. The barriers use this stack's line-up, HSE06 edges for the channel, and dielectric-dependent PBE0 edges for the vibrating glass. The channel is two mirrored halves, whose backs are capped with hydrogen and face each other across a gap.", "check_against_measurements": {"summary": "Barriers for holes were compared with 18 photoemission values from three groups, mostly of simple oxides on GaN. A change of insulator within one group's values was 0.63 eV off, against 1.03 eV for predicting no change, but among the metal oxides alone it was hardly better than predicting no change. Barriers for electrons failed the same check (1.6 eV off, no better than no change), and oxynitrides, the interface's own dipole and the other properties are unchecked.", "properties": {"barrier for holes": {"bar": "missed, with an error in a change of 0.63 eV, where 0.5 was allowed and predicting no change gives 1.03", "least_change_taken_as_resolved": "0.65 eV"}}, "failed": {"barrier for electrons": "an error in a change of 1.63 eV, against a bar of 0.50 and 1.60 for predicting no change"}}, "known_limit": "Against 12 measured cases on GaN and SiC, ten of this method's conduction edges were within about 0.8 eV, as often high as low. MgO's was about 3 eV too low, and that of an oxide of Al and Ti 1.5 eV too high. So a change in the barrier for electrons between insulators was no better than predicting none.", "caveats": ["By our own rule, a cell is partly crystallised if its cations' strongest Bragg peak is over half a perfect crystal's. Glassy ones have 0.15 to 0.4 of it, and some lie between.", "The hybrid's gaps of these glasses can miss those of real films by about 2 eV either way. Silica's is 9.9 eV against a measured 8.9 (Afanas'ev and Stesmans, 2000), and MgO's barriers on GaN are 2.3 eV for holes and 0.1 for electrons, against a measured 1.2 and 2.8 (Supardan and colleagues, 2019)."], "quench_ps": 13.8, "partly_crystallised": false, "strongest_bragg_peak_of_the_cations": 0.206, "barriers_ev": {"electrons": -0.844, "holes": 2.99}, "r2scan_gap_at_one_k_point_ev": 1.782, "largest_force_left_ev_angstrom": 0.208, "structure_from_learned_potential": {"lattice_angstrom": [[9.228, 5.328, 0.0], [-9.228, 5.328, 0.0], [0.0, 0.0, 47.152]], "sites_fractional": [["Si", 0.9999, 0.5002, 0.5814], ["Si", 0.1674, 0.8359, 0.5813], ["Si", 0.9984, 0.0022, 0.5805], ["Si", 0.1647, 0.3317, 0.5823], ["Si", 0.3343, 0.6651, 0.5823], ["Si", 0.3368, 0.1673, 0.5803], ["Si", 0.5019, 0.5016, 0.5813], ["Si", 0.6679, 0.8336, 0.5814], ["Si", 0.4992, 0.9989, 0.5808], ["Si", 0.6671, 0.3359, 0.5817], ["Si", 0.8355, 0.6688, 0.5806], ["Si", 0.8307, 0.1694, 0.5809], ["C", 0.1676, 0.6677, 0.5689], ["C", 0.333, 0.9987, 0.5671], ["C", 0.1671, 0.1678, 0.5681], ["C", 0.3324, 0.498, 0.5686], ["C", 0.5, 0.8314, 0.5682], ["C", 0.5022, 0.3361, 0.5677], ["C", 0.6683, 0.6678, 0.5675], ["C", 0.8316, 0.0024, 0.5677], ["C", 0.6654, 0.1686, 0.568], ["C", 0.8348, 0.5013, 0.5678], ["C", 0.0009, 0.8358, 0.5677], ["C", 0.0, 0.3342, 0.568], ["Si", 0.1669, 0.6669, 0.5283], ["Si", 0.333, 0.9994, 0.5276], ["Si", 0.1667, 0.1672, 0.528], ["Si", 0.333, 0.4993, 0.5283], ["Si", 0.4999, 0.8326, 0.5281], ["Si", 0.5007, 0.3341, 0.5279], ["Si", 0.6668, 0.6668, 0.5278], ["Si", 0.8326, 0.0003, 0.5278], ["Si", 0.6663, 0.1671, 0.5279], ["Si", 0.8334, 0.5001, 0.5279], ["Si", 0.0002, 0.8339, 0.5278], ["Si", 0.0001, 0.3335, 0.528], ["C", 0.1667, 0.5, 0.5146], ["C", 0.3333, 0.8333, 0.5146], ["C", 0.1667, 1.0, 0.5146], ["C", 0.3333, 0.3333, 0.5146], ["C", 0.5, 0.6667, 0.5146], ["C", 0.5, 0.1667, 0.5146], ["C", 0.6667, 0.5, 0.5146], ["C", 0.8333, 0.8333, 0.5146], ["C", 0.6667, 1.0, 0.5146], ["C", 0.8333, 0.3333, 0.5146], ["C", 0.0, 0.6667, 0.5146], ["C", 0.0, 0.1667, 0.5146], ["Si", 0.1667, 0.5, 0.4744], ["Si", 0.3333, 0.8333, 0.4744], ["Si", 0.1667, 1.0, 0.4744], ["Si", 0.3333, 0.3333, 0.4744], ["Si", 0.5, 0.6667, 0.4744], ["Si", 0.5, 0.1667, 0.4744], ["Si", 0.6667, 0.5, 0.4744], ["Si", 0.8333, 0.8333, 0.4744], ["Si", 0.6667, 1.0, 0.4744], ["Si", 0.8333, 0.3333, 0.4744], ["Si", 0.0, 0.6667, 0.4744], ["Si", 0.0, 0.1667, 0.4744], ["C", 0.1667, 0.6667, 0.461], ["C", 0.3333, 0.0, 0.461], ["C", 0.1667, 0.1667, 0.461], ["C", 0.3333, 0.5, 0.461], ["C", 0.5, 0.8333, 0.461], ["C", 0.5, 0.3333, 0.461], ["C", 0.6667, 0.6667, 0.461], ["C", 0.8333, 0.0, 0.461], ["C", 0.6667, 0.1667, 0.461], ["C", 0.8333, 0.5, 0.461], ["C", 0.0, 0.8333, 0.461], ["C", 0.0, 0.3333, 0.461], ["Si", 0.1667, 0.6667, 0.421], ["Si", 0.3333, 0.0, 0.421], ["Si", 0.1667, 0.1667, 0.421], ["Si", 0.3333, 0.5, 0.421], ["Si", 0.5, 0.8333, 0.421], ["Si", 0.5, 0.3333, 0.421], ["Si", 0.6667, 0.6667, 0.421], ["Si", 0.8333, 0.0, 0.421], ["Si", 0.6667, 0.1667, 0.421], ["Si", 0.8333, 0.5, 0.421], ["Si", 0.0, 0.8333, 0.421], ["Si", 0.0, 0.3333, 0.421], ["C", 1.0, 0.5, 0.4078], ["C", 0.1667, 0.8333, 0.4078], ["C", 0.0, 0.0, 0.4078], ["C", 0.1667, 0.3333, 0.4078], ["C", 0.3333, 0.6667, 0.4078], ["C", 0.3333, 0.1667, 0.4078], ["C", 0.5, 0.5, 0.4078], ["C", 0.6667, 0.8333, 0.4078], ["C", 0.5, 1.0, 0.4078], ["C", 0.6667, 0.3333, 0.4078], ["C", 0.8333, 0.6667, 0.4078], ["C", 0.8333, 0.1667, 0.4078], ["Si", 1.0, 0.5, 0.3676], ["Si", 0.1667, 0.8333, 0.3676], ["Si", 0.0, 0.0, 0.3676], ["Si", 0.1667, 0.3333, 0.3676], ["Si", 0.3333, 0.6667, 0.3676], ["Si", 0.3333, 0.1667, 0.3676], ["Si", 0.5, 0.5, 0.3676], ["Si", 0.6667, 0.8333, 0.3676], ["Si", 0.5, 1.0, 0.3676], ["Si", 0.6667, 0.3333, 0.3676], ["Si", 0.8333, 0.6667, 0.3676], ["Si", 0.8333, 0.1667, 0.3676], ["C", 0.1667, 0.6667, 0.3542], ["C", 0.3333, 0.0, 0.3542], ["C", 0.1667, 0.1667, 0.3542], ["C", 0.3333, 0.5, 0.3542], ["C", 0.5, 0.8333, 0.3542], ["C", 0.5, 0.3333, 0.3542], ["C", 0.6667, 0.6667, 0.3542], ["C", 0.8333, 0.0, 0.3542], ["C", 0.6667, 0.1667, 0.3542], ["C", 0.8333, 0.5, 0.3542], ["C", 0.0, 0.8333, 0.3542], ["C", 0.0, 0.3333, 0.3542], ["H", 0.1667, 0.6667, 0.3315], ["H", 0.3333, 0.0, 0.3315], ["H", 0.1667, 0.1667, 0.3315], ["H", 0.3333, 0.5, 0.3315], ["H", 0.5, 0.8333, 0.3315], ["H", 0.5, 0.3333, 0.3315], ["H", 0.6667, 0.6667, 0.3315], ["H", 0.8333, 0.0, 0.3315], ["H", 0.6667, 0.1667, 0.3315], ["H", 0.8333, 0.5, 0.3315], ["H", 0.0, 0.8333, 0.3315], ["H", 0.0, 0.3333, 0.3315], ["Si", 0.9995, 0.5017, 0.0006], ["Si", 0.1656, 0.8354, 0.0004], ["Si", 0.9978, 0.9998, 0.9997], ["Si", 0.1669, 0.3381, 0.9997], ["Si", 0.3339, 0.6731, 0.001], ["Si", 0.3319, 0.1705, 0.9993], ["Si", 0.4989, 0.5043, 0.9979], ["Si", 0.6649, 0.8349, 0.0011], ["Si", 0.5018, 0.0032, 0.001], ["Si", 0.6664, 0.3349, 0.9986], ["Si", 0.8325, 0.6665, 0.9988], ["Si", 0.8333, 0.1667, 1.0], ["C", 0.1653, 0.6691, 0.0136], ["C", 0.333, 0.0033, 0.0134], ["C", 0.1648, 0.1689, 0.0123], ["C", 0.3338, 0.5035, 0.0131], ["C", 0.5004, 0.8368, 0.0142], ["C", 0.5, 0.3372, 0.0116], ["C", 0.6659, 0.6668, 0.0127], ["C", 0.8331, 0.0013, 0.0136], ["C", 0.668, 0.1698, 0.0132], ["C", 0.8319, 0.5013, 0.0129], ["C", 0.9984, 0.8336, 0.013], ["C", 0.9998, 0.3345, 0.0134], ["Si", 0.1663, 0.667, 0.0536], ["Si", 0.3333, 0.0008, 0.0534], ["Si", 0.1662, 0.1669, 0.053], ["Si", 0.3337, 0.5005, 0.0532], ["Si", 0.5002, 0.8339, 0.0538], ["Si", 0.5002, 0.3342, 0.0526], ["Si", 0.6664, 0.6661, 0.053], ["Si", 0.8335, 0.0004, 0.0535], ["Si", 0.667, 0.1675, 0.0533], ["Si", 0.8327, 0.5002, 0.0531], ["Si", 0.9994, 0.8332, 0.0532], ["Si", 1.0, 0.3334, 0.0534], ["C", 0.1667, 0.5, 0.0666], ["C", 0.3333, 0.8333, 0.0666], ["C", 0.1667, 1.0, 0.0666], ["C", 0.3333, 0.3333, 0.0666], ["C", 0.5, 0.6667, 0.0666], ["C", 0.5, 0.1667, 0.0666], ["C", 0.6667, 0.5, 0.0666], ["C", 0.8333, 0.8333, 0.0666], ["C", 0.6667, 1.0, 0.0666], ["C", 0.8333, 0.3333, 0.0666], ["C", 0.0, 0.6667, 0.0666], ["C", 0.0, 0.1667, 0.0666], ["Si", 0.1667, 0.5, 0.1068], ["Si", 0.3333, 0.8333, 0.1068], ["Si", 0.1667, 1.0, 0.1068], ["Si", 0.3333, 0.3333, 0.1068], ["Si", 0.5, 0.6667, 0.1068], ["Si", 0.5, 0.1667, 0.1068], ["Si", 0.6667, 0.5, 0.1068], ["Si", 0.8333, 0.8333, 0.1068], ["Si", 0.6667, 1.0, 0.1068], ["Si", 0.8333, 0.3333, 0.1068], ["Si", 0.0, 0.6667, 0.1068], ["Si", 0.0, 0.1667, 0.1068], ["C", 0.1667, 0.6667, 0.1202], ["C", 0.3333, 0.0, 0.1202], ["C", 0.1667, 0.1667, 0.1202], ["C", 0.3333, 0.5, 0.1202], ["C", 0.5, 0.8333, 0.1202], ["C", 0.5, 0.3333, 0.1202], ["C", 0.6667, 0.6667, 0.1202], ["C", 0.8333, 0.0, 0.1202], ["C", 0.6667, 0.1667, 0.1202], ["C", 0.8333, 0.5, 0.1202], ["C", 0.0, 0.8333, 0.1202], ["C", 0.0, 0.3333, 0.1202], ["Si", 0.1667, 0.6667, 0.1602], ["Si", 0.3333, 0.0, 0.1602], ["Si", 0.1667, 0.1667, 0.1602], ["Si", 0.3333, 0.5, 0.1602], ["Si", 0.5, 0.8333, 0.1602], ["Si", 0.5, 0.3333, 0.1602], ["Si", 0.6667, 0.6667, 0.1602], ["Si", 0.8333, 0.0, 0.1602], ["Si", 0.6667, 0.1667, 0.1602], ["Si", 0.8333, 0.5, 0.1602], ["Si", 0.0, 0.8333, 0.1602], ["Si", 0.0, 0.3333, 0.1602], ["C", 1.0, 0.5, 0.1734], ["C", 0.1667, 0.8333, 0.1734], ["C", 0.0, 0.0, 0.1734], ["C", 0.1667, 0.3333, 0.1734], ["C", 0.3333, 0.6667, 0.1734], ["C", 0.3333, 0.1667, 0.1734], ["C", 0.5, 0.5, 0.1734], ["C", 0.6667, 0.8333, 0.1734], ["C", 0.5, 1.0, 0.1734], ["C", 0.6667, 0.3333, 0.1734], ["C", 0.8333, 0.6667, 0.1734], ["C", 0.8333, 0.1667, 0.1734], ["Si", 1.0, 0.5, 0.2136], ["Si", 0.1667, 0.8333, 0.2136], ["Si", 0.0, 0.0, 0.2136], ["Si", 0.1667, 0.3333, 0.2136], ["Si", 0.3333, 0.6667, 0.2136], ["Si", 0.3333, 0.1667, 0.2136], ["Si", 0.5, 0.5, 0.2136], ["Si", 0.6667, 0.8333, 0.2136], ["Si", 0.5, 1.0, 0.2136], ["Si", 0.6667, 0.3333, 0.2136], ["Si", 0.8333, 0.6667, 0.2136], ["Si", 0.8333, 0.1667, 0.2136], ["C", 0.1667, 0.6667, 0.227], ["C", 0.3333, 0.0, 0.227], ["C", 0.1667, 0.1667, 0.227], ["C", 0.3333, 0.5, 0.227], ["C", 0.5, 0.8333, 0.227], ["C", 0.5, 0.3333, 0.227], ["C", 0.6667, 0.6667, 0.227], ["C", 0.8333, 0.0, 0.227], ["C", 0.6667, 0.1667, 0.227], ["C", 0.8333, 0.5, 0.227], ["C", 0.0, 0.8333, 0.227], ["C", 0.0, 0.3333, 0.227], ["H", 0.1667, 0.6667, 0.2497], ["H", 0.3333, 0.0, 0.2497], ["H", 0.1667, 0.1667, 0.2497], ["H", 0.3333, 0.5, 0.2497], ["H", 0.5, 0.8333, 0.2497], ["H", 0.5, 0.3333, 0.2497], ["H", 0.6667, 0.6667, 0.2497], ["H", 0.8333, 0.0, 0.2497], ["H", 0.6667, 0.1667, 0.2497], ["H", 0.8333, 0.5, 0.2497], ["H", 0.0, 0.8333, 0.2497], ["H", 0.0, 0.3333, 0.2497], ["O", 0.1618, 0.839, 0.6166], ["Ga", 0.004, 0.6746, 0.6438], ["O", 0.7799, 0.8356, 0.9125], ["O", 0.5475, 0.2466, 0.8738], ["O", 0.8363, 0.1715, 0.965], ["O", 0.2081, 0.1185, 0.6594], ["Ba", 0.8268, 0.659, 0.705], ["O", 0.2994, 0.5845, 0.915], ["O", 0.012, 0.1948, 0.87], ["O", 0.9843, 0.9891, 0.9649], ["Ba", 0.891, 0.3596, 0.8614], ["O", 0.367, 0.405, 0.8825], ["Ga", 0.7783, 0.446, 0.7901], ["O", 0.7141, 0.6744, 0.8486], ["O", 0.5492, 0.5306, 0.7269], ["Ga", 0.5055, 0.3542, 0.7397], ["Ga", 0.05, 0.0276, 0.6831], ["O", 0.4918, 0.9951, 0.6146], ["Ba", 0.6557, 0.542, 0.9016], ["Ga", 0.943, 0.2429, 0.7759], ["Ga", 0.1898, 0.0211, 0.8427], ["O", 0.1468, 0.2405, 0.6946], ["O", 0.9095, 0.6045, 0.8789], ["O", 0.3347, 0.6504, 0.617], ["O", 0.6004, 0.0347, 0.8439], ["O", 0.0005, 0.5001, 0.6167], ["O", 0.9891, 0.3277, 0.6615], ["O", 0.6721, 0.3718, 0.7573], ["O", 0.8901, 0.0168, 0.6634], ["Ga", 0.1919, 0.2106, 0.7882], ["O", 0.3578, 0.9843, 0.9145], ["O", 0.1745, 0.8429, 0.9653], ["O", 0.6777, 0.3504, 0.6165], ["O", 0.8934, 0.3478, 0.9134], ["Ga", 0.2028, 0.284, 0.8609], ["O", 0.0158, 0.8698, 0.8346], ["Ga", 0.8341, 0.3314, 0.9492], ["Ga", 0.3825, 0.1269, 0.8913], ["Ga", 0.6522, 0.9326, 0.7721], ["O", 0.3861, 0.0079, 0.6665], ["O", 0.3266, 0.1624, 0.9644], ["O", 0.9841, 0.825, 0.6611], ["Ba", 0.0254, 0.1718, 0.9242], ["O", 0.6371, 0.5742, 0.787], ["Ga", 0.983, 0.4897, 0.7391], ["O", 0.3271, 0.5065, 0.6617], ["O", 0.964, 0.1765, 0.7406], ["O", 0.3366, 0.6797, 0.9665], ["Ga", 0.8208, 0.8288, 0.9491], ["Ga", 0.6761, 0.2183, 0.7356], ["O", 0.1324, 0.4799, 0.7229], ["Ga", 0.2513, 0.5202, 0.8145], ["Ga", 0.5948, 0.665, 0.7548], ["Ga", 0.5276, 0.1542, 0.8385], ["O", 0.0019, 0.6627, 0.7438], ["O", 0.4687, 0.7496, 0.867], ["Ba", 0.1347, 0.806, 0.7862], ["Ba", 0.5458, 0.8737, 0.9225], ["O", 0.6716, 0.8281, 0.6162], ["O", 0.5138, 0.2177, 0.7165], ["Ga", 0.8219, 0.3353, 0.6437], ["Ga", 0.9765, 0.167, 0.6368], ["O", 0.676, 0.3349, 0.9638], ["Ga", 0.6547, 0.4965, 0.6403], ["Ga", 0.265, 0.0106, 0.6378], ["Ga", 0.8334, 0.8383, 0.6404], ["Ga", 0.8915, 0.6796, 0.8458], ["Ga", 0.9541, 0.9979, 0.7465], ["O", 0.8154, 0.0826, 0.7943], ["O", 0.5997, 0.8269, 0.8104], ["O", 0.4176, 0.4992, 0.8201], ["Ga", 0.3377, 0.0075, 0.9524], ["O", 0.3424, 0.003, 0.8307], ["O", 0.833, 0.6735, 0.9636], ["O", 0.5126, 0.5109, 0.616], ["O", 0.4945, 0.356, 0.6659], ["Ga", 0.5029, 0.6687, 0.642], ["O", 0.1462, 0.3244, 0.6176], ["Ba", 0.3368, 0.7304, 0.7064], ["O", 0.1877, 0.4655, 0.8518], ["O", 0.1359, 0.3497, 0.7923], ["Ga", 0.3279, 0.5201, 0.9496], ["O", 0.4873, 0.7508, 0.7574], ["O", 0.6712, 0.6678, 0.6581], ["O", 0.4964, 0.0019, 0.9662], ["O", 0.1399, 0.6465, 0.663], ["O", 0.8305, 0.1802, 0.6161], ["O", 0.2388, 0.2044, 0.8267], ["O", 0.5185, 0.8206, 0.665], ["O", 0.8417, 0.6737, 0.6155], ["Ga", 0.4599, 0.8417, 0.8339], ["O", 0.9927, 0.4958, 0.9661], ["Ga", 0.4874, 0.3889, 0.8022], ["Ga", 0.511, 0.2006, 0.6774], ["O", 0.3496, 0.1657, 0.6139], ["O", 0.8475, 0.3298, 0.7164], ["O", 0.2104, 0.0993, 0.8792], ["O", 0.6655, 0.1789, 0.6641], ["O", 0.176, 0.3518, 0.9646], ["Ga", 0.0197, 0.3044, 0.7048], ["Ba", 0.0865, 0.6588, 0.9227], ["Ba", 0.8277, 0.974, 0.8445], ["O", 0.4874, 0.5106, 0.9626], ["O", 0.9032, 0.5768, 0.8153], ["O", 0.6675, 0.8368, 0.9666], ["O", 0.2932, 0.7084, 0.8136], ["O", 0.7668, 0.8511, 0.7556], ["O", 0.9177, 0.4, 0.7757], ["Ga", 0.5441, 0.9861, 0.6504], ["O", 0.0071, 0.9325, 0.7163], ["O", 0.5986, 0.0452, 0.7515], ["Ga", 0.6035, 0.6633, 0.8188], ["O", 0.8226, 0.5027, 0.6589], ["Ga", 0.3012, 0.3223, 0.6676], ["Ga", 0.3429, 0.5646, 0.8779], ["Ga", 0.1671, 0.512, 0.643], ["O", 0.3761, 0.2925, 0.7712], ["O", 0.6064, 0.3201, 0.815], ["O", 0.9842, 0.0058, 0.615], ["O", 0.08, 0.0293, 0.7764]]}, "structure_after_r2scan": {"lattice_angstrom": [[9.228, 5.328, 0.0], [-9.228, 5.328, 0.0], [0.0, 0.0, 47.152]], "sites_fractional": [["Si", 0.0007, 0.4994, 0.5813], ["Si", 0.1678, 0.8346, 0.5812], ["Si", 0.9991, 0.0007, 0.5804], ["Si", 0.1655, 0.3307, 0.5822], ["Si", 0.3351, 0.6637, 0.5823], ["Si", 0.3374, 0.1667, 0.5803], ["Si", 0.5027, 0.5, 0.5812], ["Si", 0.6689, 0.8323, 0.5813], ["Si", 0.4989, 0.9976, 0.581], ["Si", 0.6676, 0.3346, 0.5815], ["Si", 0.8355, 0.6671, 0.5804], ["Si", 0.8317, 0.1678, 0.5809], ["C", 0.1685, 0.6667, 0.569], ["C", 0.3334, 0.9981, 0.5672], ["C", 0.1678, 0.1667, 0.5683], ["C", 0.3332, 0.497, 0.5687], ["C", 0.5008, 0.8309, 0.5685], ["C", 0.5026, 0.3349, 0.5677], ["C", 0.6685, 0.6665, 0.5675], ["C", 0.8325, 0.0012, 0.5678], ["C", 0.6656, 0.1668, 0.5683], ["C", 0.8352, 0.5001, 0.5679], ["C", 0.0013, 0.8344, 0.5678], ["C", 0.0006, 0.3332, 0.5681], ["Si", 0.1672, 0.6667, 0.5283], ["Si", 0.333, 0.9992, 0.5277], ["Si", 0.1668, 0.167, 0.528], ["Si", 0.3331, 0.499, 0.5282], ["Si", 0.4999, 0.8325, 0.5282], ["Si", 0.5008, 0.3339, 0.5278], ["Si", 0.6669, 0.6665, 0.5278], ["Si", 0.8327, 0.0002, 0.5278], ["Si", 0.6664, 0.1668, 0.528], ["Si", 0.8336, 0.4998, 0.5279], ["Si", 0.0003, 0.8336, 0.5278], ["Si", 0.0002, 0.3333, 0.528], ["C", 0.1667, 0.5, 0.5146], ["C", 0.3333, 0.8333, 0.5146], ["C", 0.1667, 1.0, 0.5146], ["C", 0.3333, 0.3333, 0.5146], ["C", 0.5, 0.6667, 0.5146], ["C", 0.5, 0.1667, 0.5146], ["C", 0.6667, 0.5, 0.5146], ["C", 0.8333, 0.8333, 0.5146], ["C", 0.6667, 1.0, 0.5146], ["C", 0.8333, 0.3333, 0.5146], ["C", 0.0, 0.6667, 0.5146], ["C", 0.0, 0.1667, 0.5146], ["Si", 0.1667, 0.5, 0.4744], ["Si", 0.3333, 0.8333, 0.4744], ["Si", 0.1667, 1.0, 0.4744], ["Si", 0.3333, 0.3333, 0.4744], ["Si", 0.5, 0.6667, 0.4744], ["Si", 0.5, 0.1667, 0.4744], ["Si", 0.6667, 0.5, 0.4744], ["Si", 0.8333, 0.8333, 0.4744], ["Si", 0.6667, 1.0, 0.4744], ["Si", 0.8333, 0.3333, 0.4744], ["Si", 0.0, 0.6667, 0.4744], ["Si", 0.0, 0.1667, 0.4744], ["C", 0.1667, 0.6667, 0.461], ["C", 0.3333, 0.0, 0.461], ["C", 0.1667, 0.1667, 0.461], ["C", 0.3333, 0.5, 0.461], ["C", 0.5, 0.8333, 0.461], ["C", 0.5, 0.3333, 0.461], ["C", 0.6667, 0.6667, 0.461], ["C", 0.8333, 0.0, 0.461], ["C", 0.6667, 0.1667, 0.461], ["C", 0.8333, 0.5, 0.461], ["C", 0.0, 0.8333, 0.461], ["C", 0.0, 0.3333, 0.461], ["Si", 0.1667, 0.6667, 0.421], ["Si", 0.3333, 0.0, 0.421], ["Si", 0.1667, 0.1667, 0.421], ["Si", 0.3333, 0.5, 0.421], ["Si", 0.5, 0.8333, 0.421], ["Si", 0.5, 0.3333, 0.421], ["Si", 0.6667, 0.6667, 0.421], ["Si", 0.8333, 0.0, 0.421], ["Si", 0.6667, 0.1667, 0.421], ["Si", 0.8333, 0.5, 0.421], ["Si", 0.0, 0.8333, 0.421], ["Si", 0.0, 0.3333, 0.421], ["C", 1.0, 0.5, 0.4078], ["C", 0.1667, 0.8333, 0.4078], ["C", 0.0, 0.0, 0.4078], ["C", 0.1667, 0.3333, 0.4078], ["C", 0.3333, 0.6667, 0.4078], ["C", 0.3333, 0.1667, 0.4078], ["C", 0.5, 0.5, 0.4078], ["C", 0.6667, 0.8333, 0.4078], ["C", 0.5, 1.0, 0.4078], ["C", 0.6667, 0.3333, 0.4078], ["C", 0.8333, 0.6667, 0.4078], ["C", 0.8333, 0.1667, 0.4078], ["Si", 1.0, 0.5, 0.3676], ["Si", 0.1667, 0.8333, 0.3676], ["Si", 0.0, 0.0, 0.3676], ["Si", 0.1667, 0.3333, 0.3676], ["Si", 0.3333, 0.6667, 0.3676], ["Si", 0.3333, 0.1667, 0.3676], ["Si", 0.5, 0.5, 0.3676], ["Si", 0.6667, 0.8333, 0.3676], ["Si", 0.5, 1.0, 0.3676], ["Si", 0.6667, 0.3333, 0.3676], ["Si", 0.8333, 0.6667, 0.3676], ["Si", 0.8333, 0.1667, 0.3676], ["C", 0.1667, 0.6667, 0.3542], ["C", 0.3333, 0.0, 0.3542], ["C", 0.1667, 0.1667, 0.3542], ["C", 0.3333, 0.5, 0.3542], ["C", 0.5, 0.8333, 0.3542], ["C", 0.5, 0.3333, 0.3542], ["C", 0.6667, 0.6667, 0.3542], ["C", 0.8333, 0.0, 0.3542], ["C", 0.6667, 0.1667, 0.3542], ["C", 0.8333, 0.5, 0.3542], ["C", 0.0, 0.8333, 0.3542], ["C", 0.0, 0.3333, 0.3542], ["H", 0.1667, 0.6667, 0.3315], ["H", 0.3333, 0.0, 0.3315], ["H", 0.1667, 0.1667, 0.3315], ["H", 0.3333, 0.5, 0.3315], ["H", 0.5, 0.8333, 0.3315], ["H", 0.5, 0.3333, 0.3315], ["H", 0.6667, 0.6667, 0.3315], ["H", 0.8333, 0.0, 0.3315], ["H", 0.6667, 0.1667, 0.3315], ["H", 0.8333, 0.5, 0.3315], ["H", 0.0, 0.8333, 0.3315], ["H", 0.0, 0.3333, 0.3315], ["Si", 0.9983, 0.4987, 0.0005], ["Si", 0.1632, 0.8314, 0.0009], ["Si", 0.998, 0.9983, 0.0], ["Si", 0.1661, 0.3356, 0.0001], ["Si", 0.333, 0.6708, 0.0009], ["Si", 0.3316, 0.1676, 0.9991], ["Si", 0.4989, 0.5019, 0.9983], ["Si", 0.6648, 0.8328, 0.001], ["Si", 0.5012, 0.0012, 0.0009], ["Si", 0.666, 0.3335, 0.9985], ["Si", 0.8317, 0.6656, 0.9987], ["Si", 0.8326, 0.1642, 0.0004], ["C", 0.1644, 0.6659, 0.0135], ["C", 0.3322, 0.0007, 0.0134], ["C", 0.1653, 0.1673, 0.0124], ["C", 0.3335, 0.5019, 0.0131], ["C", 0.5, 0.8349, 0.0139], ["C", 0.4994, 0.3346, 0.0115], ["C", 0.6654, 0.6652, 0.0128], ["C", 0.8326, 0.9993, 0.0137], ["C", 0.6671, 0.1682, 0.0131], ["C", 0.8314, 0.5001, 0.0127], ["C", 0.9974, 0.8318, 0.0132], ["C", 0.9991, 0.3324, 0.0135], ["Si", 0.166, 0.6663, 0.0535], ["Si", 0.3331, 0.0003, 0.0533], ["Si", 0.1663, 0.1666, 0.053], ["Si", 0.3336, 0.5003, 0.0532], ["Si", 0.5001, 0.8336, 0.0537], ["Si", 0.5002, 0.3338, 0.0526], ["Si", 0.6663, 0.6658, 0.053], ["Si", 0.8333, 0.0, 0.0535], ["Si", 0.6668, 0.1672, 0.0532], ["Si", 0.8326, 0.5001, 0.053], ["Si", 0.9991, 0.8326, 0.0533], ["Si", 0.9999, 0.333, 0.0534], ["C", 0.1667, 0.5, 0.0666], ["C", 0.3333, 0.8333, 0.0666], ["C", 0.1667, 1.0, 0.0666], ["C", 0.3333, 0.3333, 0.0666], ["C", 0.5, 0.6667, 0.0666], ["C", 0.5, 0.1667, 0.0666], ["C", 0.6667, 0.5, 0.0666], ["C", 0.8333, 0.8333, 0.0666], ["C", 0.6667, 1.0, 0.0666], ["C", 0.8333, 0.3333, 0.0666], ["C", 0.0, 0.6667, 0.0666], ["C", 0.0, 0.1667, 0.0666], ["Si", 0.1667, 0.5, 0.1068], ["Si", 0.3333, 0.8333, 0.1068], ["Si", 0.1667, 1.0, 0.1068], ["Si", 0.3333, 0.3333, 0.1068], ["Si", 0.5, 0.6667, 0.1068], ["Si", 0.5, 0.1667, 0.1068], ["Si", 0.6667, 0.5, 0.1068], ["Si", 0.8333, 0.8333, 0.1068], ["Si", 0.6667, 1.0, 0.1068], ["Si", 0.8333, 0.3333, 0.1068], ["Si", 0.0, 0.6667, 0.1068], ["Si", 0.0, 0.1667, 0.1068], ["C", 0.1667, 0.6667, 0.1202], ["C", 0.3333, 0.0, 0.1202], ["C", 0.1667, 0.1667, 0.1202], ["C", 0.3333, 0.5, 0.1202], ["C", 0.5, 0.8333, 0.1202], ["C", 0.5, 0.3333, 0.1202], ["C", 0.6667, 0.6667, 0.1202], ["C", 0.8333, 0.0, 0.1202], ["C", 0.6667, 0.1667, 0.1202], ["C", 0.8333, 0.5, 0.1202], ["C", 0.0, 0.8333, 0.1202], ["C", 0.0, 0.3333, 0.1202], ["Si", 0.1667, 0.6667, 0.1602], ["Si", 0.3333, 0.0, 0.1602], ["Si", 0.1667, 0.1667, 0.1602], ["Si", 0.3333, 0.5, 0.1602], ["Si", 0.5, 0.8333, 0.1602], ["Si", 0.5, 0.3333, 0.1602], ["Si", 0.6667, 0.6667, 0.1602], ["Si", 0.8333, 0.0, 0.1602], ["Si", 0.6667, 0.1667, 0.1602], ["Si", 0.8333, 0.5, 0.1602], ["Si", 0.0, 0.8333, 0.1602], ["Si", 0.0, 0.3333, 0.1602], ["C", 1.0, 0.5, 0.1734], ["C", 0.1667, 0.8333, 0.1734], ["C", 0.0, 0.0, 0.1734], ["C", 0.1667, 0.3333, 0.1734], ["C", 0.3333, 0.6667, 0.1734], ["C", 0.3333, 0.1667, 0.1734], ["C", 0.5, 0.5, 0.1734], ["C", 0.6667, 0.8333, 0.1734], ["C", 0.5, 1.0, 0.1734], ["C", 0.6667, 0.3333, 0.1734], ["C", 0.8333, 0.6667, 0.1734], ["C", 0.8333, 0.1667, 0.1734], ["Si", 1.0, 0.5, 0.2136], ["Si", 0.1667, 0.8333, 0.2136], ["Si", 0.0, 0.0, 0.2136], ["Si", 0.1667, 0.3333, 0.2136], ["Si", 0.3333, 0.6667, 0.2136], ["Si", 0.3333, 0.1667, 0.2136], ["Si", 0.5, 0.5, 0.2136], ["Si", 0.6667, 0.8333, 0.2136], ["Si", 0.5, 1.0, 0.2136], ["Si", 0.6667, 0.3333, 0.2136], ["Si", 0.8333, 0.6667, 0.2136], ["Si", 0.8333, 0.1667, 0.2136], ["C", 0.1667, 0.6667, 0.227], ["C", 0.3333, 0.0, 0.227], ["C", 0.1667, 0.1667, 0.227], ["C", 0.3333, 0.5, 0.227], ["C", 0.5, 0.8333, 0.227], ["C", 0.5, 0.3333, 0.227], ["C", 0.6667, 0.6667, 0.227], ["C", 0.8333, 0.0, 0.227], ["C", 0.6667, 0.1667, 0.227], ["C", 0.8333, 0.5, 0.227], ["C", 0.0, 0.8333, 0.227], ["C", 0.0, 0.3333, 0.227], ["H", 0.1667, 0.6667, 0.2497], ["H", 0.3333, 0.0, 0.2497], ["H", 0.1667, 0.1667, 0.2497], ["H", 0.3333, 0.5, 0.2497], ["H", 0.5, 0.8333, 0.2497], ["H", 0.5, 0.3333, 0.2497], ["H", 0.6667, 0.6667, 0.2497], ["H", 0.8333, 0.0, 0.2497], ["H", 0.6667, 0.1667, 0.2497], ["H", 0.8333, 0.5, 0.2497], ["H", 0.0, 0.8333, 0.2497], ["H", 0.0, 0.3333, 0.2497], ["O", 0.1644, 0.837, 0.6168], ["Ga", 0.0144, 0.6716, 0.6434], ["O", 0.7986, 0.8694, 0.9128], ["O", 0.5361, 0.2079, 0.8801], ["O", 0.8345, 0.1664, 0.9654], ["O", 0.2174, 0.1129, 0.6598], ["Ba", 0.8326, 0.6535, 0.7036], ["O", 0.3054, 0.5739, 0.9149], ["O", 0.0105, 0.1873, 0.8699], ["O", 0.987, 0.9881, 0.9652], ["Ba", 0.8938, 0.3485, 0.8586], ["O", 0.368, 0.3854, 0.8835], ["Ga", 0.8169, 0.4842, 0.7839], ["O", 0.7095, 0.6458, 0.8521], ["O", 0.5717, 0.5172, 0.7293], ["Ga", 0.5154, 0.3363, 0.7415], ["Ga", 0.0571, 0.0202, 0.6826], ["O", 0.4855, 0.9915, 0.6151], ["Ba", 0.6459, 0.4735, 0.9082], ["Ga", 0.9507, 0.2262, 0.7776], ["Ga", 0.1718, 0.0043, 0.8447], ["O", 0.152, 0.237, 0.6943], ["O", 0.91, 0.5867, 0.8809], ["O", 0.3376, 0.6473, 0.6172], ["O", 0.5962, 0.0136, 0.8434], ["O", 0.0024, 0.4993, 0.6168], ["O", 0.9921, 0.3229, 0.6618], ["O", 0.6657, 0.338, 0.7625], ["O", 0.8966, 0.012, 0.6638], ["Ga", 0.2025, 0.1988, 0.7891], ["O", 0.3298, 0.9446, 0.9157], ["O", 0.1683, 0.8341, 0.966], ["O", 0.6795, 0.3477, 0.6166], ["O", 0.877, 0.3322, 0.9128], ["Ga", 0.2017, 0.2708, 0.8618], ["O", 0.0026, 0.8508, 0.8355], ["Ga", 0.8321, 0.3236, 0.9494], ["Ga", 0.357, 0.0833, 0.8914], ["Ga", 0.6729, 0.9175, 0.7746], ["O", 0.394, 0.0047, 0.667], ["O", 0.3277, 0.157, 0.964], ["O", 0.9884, 0.8193, 0.6609], ["Ba", 0.0224, 0.1684, 0.9248], ["O", 0.6636, 0.5608, 0.7891], ["Ga", 0.9805, 0.4695, 0.7409], ["O", 0.3342, 0.5013, 0.6621], ["O", 0.9776, 0.168, 0.7416], ["O", 0.3356, 0.6747, 0.9661], ["Ga", 0.8243, 0.8312, 0.9488], ["Ga", 0.6803, 0.1981, 0.7386], ["O", 0.1323, 0.4815, 0.7221], ["Ga", 0.2645, 0.505, 0.8143], ["Ga", 0.6198, 0.6529, 0.7569], ["Ga", 0.5177, 0.13, 0.8426], ["O", 0.941, 0.6098, 0.754], ["O", 0.4818, 0.7338, 0.8674], ["Ba", 0.1387, 0.7938, 0.7906], ["Ba", 0.5443, 0.8674, 0.9236], ["O", 0.6739, 0.8256, 0.6163], ["O", 0.5245, 0.2032, 0.7177], ["Ga", 0.8259, 0.3318, 0.6429], ["Ga", 0.9786, 0.1626, 0.6368], ["O", 0.6756, 0.3343, 0.9634], ["Ga", 0.661, 0.4941, 0.6399], ["Ga", 0.2797, 0.0098, 0.6371], ["Ga", 0.8389, 0.8341, 0.6397], ["Ga", 0.8881, 0.6593, 0.8481], ["Ga", 0.9719, 0.9908, 0.7468], ["O", 0.8318, 0.0647, 0.7965], ["O", 0.6181, 0.8109, 0.8126], ["O", 0.429, 0.482, 0.8184], ["Ga", 0.3303, 0.9958, 0.953], ["O", 0.3267, 0.9774, 0.8397], ["O", 0.8293, 0.6716, 0.9633], ["O", 0.5155, 0.5084, 0.6163], ["O", 0.5028, 0.3512, 0.667], ["Ga", 0.509, 0.6656, 0.6408], ["O", 0.148, 0.3237, 0.6179], ["Ba", 0.3651, 0.7126, 0.7071], ["O", 0.2013, 0.4562, 0.8518], ["O", 0.1476, 0.3382, 0.7922], ["Ga", 0.3292, 0.5141, 0.9501], ["O", 0.5072, 0.7321, 0.7598], ["O", 0.6758, 0.664, 0.6584], ["O", 0.4945, 0.9993, 0.966], ["O", 0.1476, 0.6416, 0.6633], ["O", 0.8328, 0.1776, 0.6164], ["O", 0.2314, 0.1849, 0.8282], ["O", 0.5253, 0.8166, 0.6644], ["O", 0.8417, 0.6704, 0.6155], ["Ga", 0.4704, 0.8212, 0.834], ["O", 0.9901, 0.4887, 0.9658], ["Ga", 0.5071, 0.3705, 0.8031], ["Ga", 0.5209, 0.196, 0.6782], ["O", 0.3525, 0.1668, 0.614], ["O", 0.8482, 0.3129, 0.7181], ["O", 0.1924, 0.0801, 0.8815], ["O", 0.6727, 0.1745, 0.6637], ["O", 0.1751, 0.3484, 0.9649], ["Ga", 0.0239, 0.2997, 0.7041], ["Ba", 0.0946, 0.6513, 0.9228], ["Ba", 0.8109, 0.9404, 0.8559], ["O", 0.4887, 0.5057, 0.9628], ["O", 0.9105, 0.5634, 0.8173], ["O", 0.6679, 0.8326, 0.9664], ["O", 0.3054, 0.6944, 0.8132], ["O", 0.7878, 0.8388, 0.7564], ["O", 0.9275, 0.3837, 0.777], ["Ga", 0.5485, 0.9819, 0.65], ["O", 0.0215, 0.9251, 0.7159], ["O", 0.6142, 0.0233, 0.7528], ["Ga", 0.6138, 0.6436, 0.8208], ["O", 0.8287, 0.4991, 0.659], ["Ga", 0.3082, 0.316, 0.6672], ["Ga", 0.3546, 0.5504, 0.8787], ["Ga", 0.1738, 0.5073, 0.6428], ["O", 0.3869, 0.2805, 0.7726], ["O", 0.5982, 0.2957, 0.8222], ["O", 0.9853, 0.0029, 0.6152], ["O", 0.1014, 0.0182, 0.7757]]}, "definitions": "The barrier for holes is the channel's valence edge less the insulator's, and that for electrons is the insulator's conduction edge less the channel's. By our own rule, the glass's valence edge passes over one filled level for every 20 anions, which in oxides usually puts it 0.2 to 0.7 eV under the highest, and with nitrogen can put it further. Its conduction edge passes over up to as many empty levels that are spread over fewer than ten atoms.", "run_times": ["r²SCAN and HSE06 on the channel's crystal (8 atoms): 8 s on 16 vCPUs (Intel Xeon).", "melt, quench and vibrations of the glass with PET-MAD, 6 runs (120 atoms): 3,152 to 3,788 s each on 4 vCPUs (AMD EPYC).", "r²SCAN relaxation of the glass in the DFT code, 6 runs (120 atoms): 149 to 359 s each on 16 vCPUs (AMD EPYC, Intel Xeon).", "levels of the glass in the DFT code, once with HSE06 and twice with dielectric-dependent PBE0, 6 runs (120 atoms): 638 to 906 s each on 16 vCPUs (AMD EPYC, Intel Xeon).", "melt and quench of the insulator on the channel with PET-MAD, 10 runs (288 atoms): 1,156 to 4,419 s each on 16 vCPUs (AMD EPYC).", "r²SCAN relaxation of the stack in the DFT code, 10 runs (384 atoms): 206 to 822 s each on 16 vCPUs (Intel Xeon)."]}